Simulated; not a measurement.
{"formula": "Fe3O2F4", "space_group": "P1", "property": "magnetic ordering temperature, exchange couplings and magnons", "method": {"name": "r²SCAN+U (U = 2.5 eV on Fe) fit to collinear orders' energies, with a classical Monte Carlo", "program": "The DFT code and UppASD 6.0.2", "known_error": "On oxides and fluorides with a U it was mostly too low, and came within a quarter of the measured ordering temperature for 7 of 9 in our first test but only 1 of 11 in a second, where it gave 0.1 to 2 times the measured one, and it was far too high for a ferromagnetic iodide."}, "notes": ["The couplings are from the energies of collinear orders, with the relaxed crystal held. 51 runs were made, in cells of up to 36 atoms. The k-meshes have 60 to 100 points.", "In a ferrimagnet the Curie–Weiss temperature describes only the susceptibility far above the transition, and says little about the transition itself.", "The Curie–Weiss temperature is much rougher than an ordering temperature, and can have the wrong sign where couplings compete.", "A coupling's neighbours are the number of such pairs that an atom of its first site has, on average.", "With a U the couplings and magnons may still be too strong. Classical spins order too low, which can hide that in the temperature.", "An element's sites are numbered as they come in the structure.", "The remaining notes are on the crystal's structure and ground state.", "In our tests on five chlorides and bromides, the gap in r²SCAN with a U was up to 1.5 eV too narrow. We have tested no fluoride, whose gap may be several eV too narrow.", "r²SCAN+U can choose the wrong magnetic order, or give one to a crystal that really has none."], "caution": "The crystal's structure or ground state is in some doubt; see the notes after the results.", "values": {"curie_temperature_K": 242, "mean_field_temperature_K": 534, "curie_weiss_temperature_K": -671, "model_keeps_the_order": true, "magnon_bandwidth_meV": 79, "mean_spins_with_what_they_induce_μB": {"Fe1": 4.0, "Fe2": 5.0, "Fe3": 4.0, "Fe4": 5.0, "Fe5": 5.0, "Fe6": 5.0}, "chief_couplings": [{"pair": "Fe1–Fe6", "distance_Å": 2.86, "neighbours": 1, "spins": "parallel", "J_meV": 6.6}, {"pair": "Fe4–Fe5", "distance_Å": 3.02, "neighbours": 1, "spins": "parallel", "J_meV": -27.4}, {"pair": "Fe2–Fe4", "distance_Å": 3.04, "neighbours": 1, "spins": "parallel", "J_meV": -22.3}, {"pair": "Fe2–Fe5", "distance_Å": 3.21, "neighbours": 1, "spins": "parallel", "J_meV": -20.6}, {"pair": "Fe3–Fe6", "distance_Å": 3.24, "neighbours": 1, "spins": "parallel", "J_meV": -3.0}, {"pair": "Fe5–Fe6", "distance_Å": 3.3, "neighbours": 1, "spins": "opposed", "J_meV": -55.7}, {"pair": "Fe5–Fe6", "distance_Å": 3.98, "neighbours": 1, "spins": "opposed", "J_meV": -5.8}, {"pair": "Fe3–Fe5", "distance_Å": 3.4, "neighbours": 1, "spins": "opposed", "J_meV": -43.7}, {"pair": "Fe3–Fe5", "distance_Å": 3.74, "neighbours": 1, "spins": "opposed", "J_meV": -7.4}, {"pair": "Fe3–Fe5", "distance_Å": 3.74, "neighbours": 1, "spins": "opposed", "J_meV": -5.2}, {"pair": "Fe4–Fe6", "distance_Å": 3.42, "neighbours": 1, "spins": "opposed", "J_meV": -84.3}, {"pair": "Fe4–Fe6", "distance_Å": 3.84, "neighbours": 1, "spins": "opposed", "J_meV": -4.6}, {"pair": "Fe4–Fe6", "distance_Å": 3.92, "neighbours": 1, "spins": "opposed", "J_meV": -8.2}, {"pair": "Fe1–Fe4", "distance_Å": 3.47, "neighbours": 1, "spins": "opposed", "J_meV": -24.1}, {"pair": "Fe1–Fe4", "distance_Å": 3.73, "neighbours": 1, "spins": "opposed", "J_meV": -8.8}, {"pair": "Fe2–Fe3", "distance_Å": 3.49, "neighbours": 1, "spins": "opposed", "J_meV": -48.7}, {"pair": "Fe2–Fe3", "distance_Å": 3.72, "neighbours": 1, "spins": "opposed", "J_meV": -3.9}, {"pair": "Fe2–Fe3", "distance_Å": 3.77, "neighbours": 1, "spins": "opposed", "J_meV": -2.4}, {"pair": "Fe2–Fe6", "distance_Å": 3.5, "neighbours": 1, "spins": "opposed", "J_meV": -33.8}, {"pair": "Fe2–Fe6", "distance_Å": 3.71, "neighbours": 1, "spins": "opposed", "J_meV": -9.6}, {"pair": "Fe2–Fe6", "distance_Å": 3.79, "neighbours": 1, "spins": "opposed", "J_meV": -9.1}, {"pair": "Fe1–Fe2", "distance_Å": 3.58, "neighbours": 1, "spins": "opposed", "J_meV": -9.1}, {"pair": "Fe1–Fe2", "distance_Å": 3.67, "neighbours": 1, "spins": "opposed", "J_meV": -9.0}, {"pair": "Fe3–Fe4", "distance_Å": 3.58, "neighbours": 1, "spins": "opposed", "J_meV": -22.7}, {"pair": "Fe3–Fe4", "distance_Å": 3.67, "neighbours": 1, "spins": "opposed", "J_meV": -23.1}, {"pair": "Fe1–Fe5", "distance_Å": 3.73, "neighbours": 1, "spins": "opposed", "J_meV": -7.7}, {"pair": "Fe1–Fe5", "distance_Å": 3.73, "neighbours": 1, "spins": "opposed", "J_meV": -5.4}, {"pair": "Fe1–Fe5", "distance_Å": 3.85, "neighbours": 1, "spins": "opposed", "J_meV": -2.9}]}, "structure": {"cell": {"a": 5.638, "b": 5.626, "c": 7.243, "alpha": 72.81, "beta": 72.43, "gamma": 73.74}, "sites": [["Fe", "1a", 0, 0, 0], ["Fe", "1a", 0.0183, 0.0233, 0.4965], ["Fe", "1a", 0.341, 0.3387, 0.6592], ["Fe", "1a", 0.3784, 0.3148, 0.1621], ["Fe", "1a", 0.6582, 0.6559, 0.8054], ["Fe", "1a", 0.6929, 0.7106, 0.3315], ["O", "1a", 0.2404, 0.2366, 0.4588], ["O", "1a", 0.4398, 0.436, 0.8647], ["O", "1a", 0.641, 0.0308, 0.1618], ["O", "1a", 0.7904, 0.7865, 0.5284], ["F", "1a", 0.047, 0.6166, 0.1655], ["F", "1a", 0.1157, 0.1008, 0.1957], ["F", "1a", 0.3227, 0.7222, 0.4798], ["F", "1a", 0.3793, 0.959, 0.8396], ["F", "1a", 0.5843, 0.5753, 0.1263], ["F", "1a", 0.7239, 0.3244, 0.4756], ["F", "1a", 0.909, 0.9007, 0.7909], ["F", "1a", 0.9615, 0.3799, 0.8373]], "relaxed_in": "r²SCAN+U (U = 2.5 eV on Fe)", "starting_structure": "a calculated one from the Materials Project"}, "ground_state": {"method": "r²SCAN+U", "program": "dft", "energy_above_hull_meV_per_atom": 54, "magnetic_order": "ferrimagnetic"}, "notes_on_the_results": {"notes": ["They are fitted to E = −Σ J e·e over pairs of unit vectors, so a positive J favours parallel spins. There are 30 couplings, out to 4.0 Å, which take in those of longer bonds. Of the couplings, 2 are too small to tell from none, and taken as none. The fit misses the energies by 1.0 meV per spin, where those energies span 150 meV per spin.", "All of one atom's couplings add up to: Fe1 +73.7, Fe2 +82.6, Fe3 +154, Fe4 +126, Fe5 +85.8, Fe6 +215 meV. In such a sum each counts as positive where it favours this order. In the model, parallel spins lie 145 meV per spin above this order, with the structure held.", "In the model this order is stable against every small turn, so no spiral, canting or other order lies lower.", "The magnons are from linear spin-wave theory without anisotropy, and the long waves' energy doesn't go as the square of their wavevector, so no stiffness is given for them.", "With the same couplings, quantum spins that all had one S would have mean-field and Curie–Weiss temperatures (S + 1)/S times as large as these classical ones. But the model's moments differ in size, and if the real spins do too, no such factor holds.", "The remaining notes are on the crystal's structure and ground state.", "Another structure of this formula, one from the Materials Project in space group C2, lies 18 meV per atom below the crystal."]}, "run_times": {"this_property": ["r²SCAN+U single point, 51 runs (spin-polarised): from 23 s (18 atoms, 100 k-points) to 4.0 min (36 atoms, 60 k-points) on 16 vCPUs, summing to 71 min.", "UppASD, classical Heisenberg Monte Carlo temperature scan with the model's ground state and spin waves (6 spins and 28 couplings per cell, supercells of some thousands of spins): 18 s on 16 vCPUs (AMD EPYC).", "Together these used 19 vCPU-hours."]}}